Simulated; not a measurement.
{"formula": "BaCoF4", "space_group": "Cmc2_1", "property": "relaxed structure and ground state", "method": {"name": "RPBE", "program": "dft", "in_general": "The crystal is relaxed with density functional theory in a plane-wave PAW code, using RPBE, a GGA functional, with spin. DFT starts from a learned potential's guess (PET-MAD or PET-OMat) where that lies near the starting structure, and from the starting structure too where the guess goes far. A few collinear magnetic orders are tried wherever a moment survives, and the relaxation keeps the starting symmetry unless such an order lowers it. All this is at 0 K, for perfectly ordered crystals, without zero-point energy, spin–orbit coupling, a Hubbard U or long-range dispersion forces."}, "values": {"volume_Å3_per_atom": 16.53, "density_g_per_cm3": 4.56, "formation_energy_eV_per_atom": -2.739, "band_gap_eV": 0.94, "least_direct_gap_eV": 0.94, "magnetic_order": "antiferromagnetic", "net_spin_moment_μB_per_formula_unit": 0.0, "largest_atomic_spin_moment_μB": 2.54}, "structure": {"cell": {"a": 4.281, "b": 15.354, "c": 6.037}, "sites": [["Ba", "4a", 0, 0.1495, 0], ["Co", "4a", 0, 0.4149, 0.0476], ["F", "4a", 0, 0.0805, 0.563], ["F", "4a", 0, 0.3018, 0.2361], ["F", "4a", 0, 0.3414, 0.7664], ["F", "4a", 0, 0.4699, 0.3718]], "relaxed_in": "RPBE", "starting_structure": "a measured one from the Crystallography Open Database", "before_relaxation": {"space_group": "Cmc2_1", "cell": {"a": 4.217, "b": 14.657, "c": 5.866}, "sites": [["Ba", "4a", 0, 0.1476, 0], ["Co", "4a", 0, 0.4129, 0.0395], ["F", "4a", 0, 0.0796, 0.5461], ["F", "4a", 0, 0.3004, 0.2392], ["F", "4a", 0, 0.3332, 0.7642], ["F", "4a", 0, 0.4716, 0.3604]]}}, "measured": ["Measured at an unlisted temperature: a = 4.217 Å, b = 14.657 Å and c = 5.866 Å (Kim et al., Journal of the American Chemical Society, 2010; COD 4103704). The relaxed volume is 9.4% larger. In the measured cell, the relaxed fractional coordinates put every atom within 0.13 Å of its measured place."], "notes_on_the_results": {"notes": ["Relaxed BaCoF₄: space group Cmc2_1, 12 atoms in the primitive cell, 16.53 Å³ per atom, 4.56 g/cm³", "Neighbours: Ba has 11 F at 2.68 to 3.56 Å [2 more F at 4.15 Å]. Co has 6 F at 2.04 to 2.14 Å [CoF₆ octahedron, angles 80 to 98°]. F1 has 2 Co at 2.14 Å (174° apart) and 3 Ba (1 at 2.84, 1 at 3.55 and 1 at 3.56 Å). F2 has 1 Co at 2.08 Å and 3 Ba (1 at 2.74 and 2 at 2.77 Å). F3 has 1 Co at 2.04 Å and 3 Ba (2 at 2.68 and 1 at 3.27 Å). F4 has 2 Co at 2.06 and 2.13 Å (144° apart) and 2 Ba at 2.92 Å. The shortest Ba–Co distance is 3.61 Å and Co–Co 3.99 Å.", "Formation energy: −2.739 eV per atom, from bcc Ba (space group Im-3m), ferromagnetic hcp Co (space group P6_3/mmc) and F₂ molecules.", "Magnetism: antiferromagnetic, with no net moment. Spins are opposed in all of the Co–Co pairs at 3.99 Å and in all at 4.28 Å. The spins form alternating (112) layers, 2.4 Å apart. The pairs that F bridges at over 140° are Co–F–Co at 3.99 Å (144°) and 4.28 Å (174°), all opposed. The moments within atomic spheres, whose radii are about 0.4 of each atom's shortest bond and so grow with it, are Co ±2.54, F2 ±0.04, F3 ±0.04 μB.", "This is the lowest state found from nine collinear starts. On the structure relaxed from parallel spins, rougher runs with fewer k-points give the states these energies in meV per Co, by the share of Co–Co pairs that are opposed: this order (all at 4.01 Å, all at 4.27 Å and half at 6.27 Å), −31; half at 4.01 Å, all at 4.27 Å and half at 6.27 Å, −27; none at 4.01 Å, all at 4.27 Å and half at 6.27 Å, −23; all at 4.01 Å, none at 4.27 Å and none at 6.27 Å, −9.0; parallel, 0. With each relaxed and with the full k-points, this state lies 43 meV per Co below parallel spins. The list leaves out further states, from −9.0 up.", "This order strains the crystal by up to 0.3% and shifts atoms by up to 0.01 Å, which is averaged out in the structure above.", "Band gap (RPBE): 0.94 eV, direct. That is in the zone of the magnetic cell, which is twice as large as the crystal's primitive cell and folds its bands."]}, "run_times": {"this_calculation": ["RPBE single point, 14 runs: from 10 s (12 atoms, 48 k-points, spin-polarised) to 41 s (12 atoms, 288 k-points, spin-polarised) on 4 vCPUs, summing to 5.5 min.", "RPBE single point, 2 runs (24 atoms, spin-polarised): 14 s (40 k-points, light settings) and 30 s (100 k-points) on 16 vCPUs (AMD EPYC).", "RPBE relaxation, 2 runs (spin-polarised): 15 s (12 atoms, 135 k-points, 7 steps) and 34 s (24 atoms, 48 k-points, 9 steps) on 16 vCPUs (AMD EPYC).", "RPBE single point with band energies, 2 runs (24 atoms, 100 k-points, spin-polarised): 30 s (bands at 19 k-points) and 62 s (bands at 111 k-points) on 16 vCPUs (AMD EPYC).", "Together these used 71 vCPU-minutes."]}}